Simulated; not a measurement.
{"formula": "IrSi", "space_group": "Pnma", "property": "pair of antisites", "of": {"defect": "Ir and Si on each other's sites", "charge": 0}, "method": {"name": "r²SCAN supercell, relaxed in a fixed cell", "program": "dft", "known_error": "It wasn't checked against measurement; in seven tests a larger cell changed it by up to 0.34 eV, and may change it by more where the two atoms aren't neighbours or leave their sites."}, "notes": ["Two nearby atoms of unlike elements, from among Ir and Si, were exchanged in a supercell of 64 atoms that repeats every 10.6 Å, and all atoms were relaxed in the fixed cell.", "The values leave out spin–orbit coupling."], "caution": "The crystal's structure or ground state is in some doubt; see the notes after the results.", "structure": {"cell": {"a": 5.542, "b": 3.251, "c": 6.272}, "sites": [["Ir", "4c", 0.0013, 0.25, 0.2053], ["Si", "4c", 0.1813, 0.25, 0.5631]], "relaxed_in": "r²SCAN", "starting_structure": "a measured one from the Crystallography Open Database"}, "values": {"energy_to_exchange_two_nearby_atoms_eV": 3.43}, "ground_state": {"method": "r²SCAN", "program": "dft", "energy_above_hull_meV_per_atom": 0, "magnetic_order": "none"}, "notes_on_the_results": {"notes": ["The cheapest pair is Ir–Si (2.46 Å), whose exchange takes 3.43 eV.", "The mean distance to the atoms that were nearest to each site goes from 2.47 to 2.56 Å with Si on Ir's site and from 2.47 to 2.67 Å with Ir on Si's site. The distances that shorten by 0.4 Å or more, to under 3.6 Å, are 2 Ir–Si from 3.05 to 2.49 Å and 1 Ir–Ir from 4.13 to 3.57 Å. One Ir atom moves by 0.6 Å.", "A learned potential (PET-OMat) gave DFT its first guesses, and found no other low minimum by pushing the atoms around this pair, leaving aside any in which it goes back. Also relaxed: Ir–Si (2.40 Å), 0.12 eV higher; Ir–Si (2.44 Å), 1.06 eV higher. A further pair was relaxed only with that potential, which puts Ir–Si (2.56 Å) higher, though it can misrank them.", "The remaining notes are on the crystal's structure and ground state.", "Learned potentials relaxed some other structures of this formula and put them higher, and DFT didn't calculate them, so one may still be lower."]}, "run_times": {"this_property": ["The learned potential PET-OMat, relaxations of a supercell with an antisite pair (64 atoms, 4 defect positions): 45 s on 16 vCPUs (AMD EPYC).", "r²SCAN relaxation in a fixed cell, 4 runs (64 atoms, 3×3×3 k-mesh): from 4.4 min (4 steps) to 19 min (9 steps) on 16 vCPUs, summing to 39 min.", "r²SCAN single point, 9 runs: from 11 s (8 atoms, 1,536 k-points) to 27 min (64 atoms, 192 k-points) on 16 vCPUs, summing to 62 min.", "r²SCAN single point (8 atoms, 216 k-points): 8 s on 4 vCPUs (Intel Xeon).", "Together these used 27 vCPU-hours.", "Its runs, timed or not, include those on the perfect crystal."]}}